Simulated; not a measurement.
{"formula": "Au4I3Cl", "space_group": "Cmm2", "property": "effective masses", "method": {"name": "r²SCAN+rVV10 without spin–orbit coupling or phonons, as the bare bands' conductivity masses, averaged over each edge's carriers at 300 K", "program": "The DFT code and BoltzTraP2 26.3.1", "known_error": "In our tests against HSE06 with spin–orbit coupling, r²SCAN's mean masses were 8% off for the electrons of 12 semiconductors and 13% off for the holes of nine, which were mostly too light."}, "notes": ["The layers lie in the ab plane.", "A carrier's mass is the harmonic mean over directions.", "The distance to the next band is the least at one k-point, among the states within 0.1 eV of the edge.", "Spin–orbit coupling on its heavy atoms can change the masses markedly.", "Coordinates of k are in the reciprocal axes of the conventional cell.", "The remaining notes are on the crystal's structure and ground state.", "In our tests on compounds of Rh, Ir, Pd, Pt or Au with oxygen or a halogen, the gap in r²SCAN+rVV10 was typically 30 to 50% narrower than HSE06's, which may itself be too wide.", "With spin–orbit coupling a gap in r²SCAN+rVV10 is usually too narrow, so it needn't be nearer the real one than the gap without."], "structure": {"cell": {"a": 5.953, "b": 6.054, "c": 13.332}, "sites": [["Au", "4d", 0.2517, 0, 0], ["Au", "4e", 0, 0.2519, 0.4733], ["I", "2a", 0, 0, 0.1615], ["I", "2a", 0, 0, 0.6309], ["I", "2b", 0, 0.5, 0.8364], ["Cl", "2b", 0, 0.5, 0.3353]], "relaxed_in": "r²SCAN+rVV10", "starting_structure": "a calculated one from the Open Quantum Materials Database"}, "values": {"electron_mass_mₑ": 0.55, "electron_masses_by_direction_mₑ": {"along c": 0.39, "along b": 0.62, "along a": 0.81}, "electron_mass_within_layers_mₑ": 0.7, "electron_density_of_states_mass_mₑ": 0.93, "effective_density_of_conduction_states_at_300_K_per_cm3": 2.3e+19, "conduction_bottom_at": "zone-boundary point k = (0.5, 0.5, 0)", "distance_to_the_next_conduction_band_eV": 0.41, "hole_mass_mₑ": 0.61, "hole_masses_by_direction_mₑ": {"along a": 0.34, "along b": 0.54, "along c": 8.7}, "hole_mass_within_layers_mₑ": 0.41, "hole_density_of_states_mass_mₑ": 0.84, "effective_density_of_valence_states_at_300_K_per_cm3": 1.9e+19, "valence_top_at": "Γ", "distance_to_the_next_valence_band_eV": 0.26}, "ground_state": {"method": "r²SCAN+rVV10", "program": "dft", "energy_above_hull_meV_per_atom": 15, "magnetic_order": "none"}, "run_times": {"this_property": ["r²SCAN+rVV10 single point with band energies (8 atoms, 36 k-points, bands at 62 k-points): 30 s on 4 vCPUs (Intel Xeon).", "r²SCAN+rVV10 single point with band energies, 5 runs (8 atoms, 36 k-points): from 9 s (bands at 259 k-points) to 37 s (bands at 320 k-points) on 16 vCPUs, summing to 92 s.", "BoltzTraP2, band interpolation and Boltzmann transport (8 atoms, 4 bands, 686 irreducible k-points): 34 s on 4 vCPUs (AMD EPYC).", "Together these used 29 vCPU-minutes."]}}